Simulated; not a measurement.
{"formula": "K2SnCl4", "space_group": "Cmmm", "property": "band gap", "method": {"name": "HSE06, without phonons or spin–orbit coupling, but for the values that name the coupling", "program": "dft", "known_error": "In our tests on 31 oxides and halides of Zn, Cd, Ga, In, Ge, Sn or Sb, HSE06's gap was nearly always narrower than the measured one, by 0.55 eV on average."}, "notes": ["The change that spin–orbit coupling makes to the gap is from HSE06 made self-consistent with it.", "If this is a halide perovskite, its gap with the coupling is far too narrow: in our tests by 0.5 eV with germanium, and in static cubic cells by 1.1 to 2.1 with tin and 1.5 with lead.", "Coordinates of k are in the reciprocal axes of the conventional cell.", "The remaining notes are on the crystal's structure and ground state.", "The crystal lies 48 meV per atom above another structure of this formula, one built by analogy with a form of K₂SrCl₄, in space group Cc."], "values": {"band_gap_eV": 3.71, "gap_type": "indirect", "valence_top_at": "zone-boundary point k = (0, 0, 0.5)", "conduction_bottom_at": "zone-boundary point k = (0.5, 0.5, 0)", "least_direct_gap_eV": 4.12, "least_direct_gap_at": "zone-boundary point k = (0.5, 0.5, 0)", "band_gap_with_spin_orbit_eV": 3.66, "least_direct_gap_with_spin_orbit_eV": 4.08}, "structure": {"cell": {"a": 8.923, "b": 12.428, "c": 4.285}, "sites": [["K", "4e", 0.25, 0.25, 0], ["Sn", "2c", 0.5, 0, 0.5], ["Cl", "4g", 0.2855, 0, 0], ["Cl", "4j", 0, 0.2723, 0.5]], "relaxed_in": "r²SCAN+rVV10", "starting_structure": "a calculated one from the Alexandria database"}, "ground_state": {"method": "r²SCAN+rVV10", "program": "dft", "energy_above_hull_meV_per_atom": 48, "band_gap_eV": 3.12, "band_gap_with_spin_orbit_eV": 3.08, "magnetic_order": "none"}, "run_times": {"this_property": ["HSE06 single point with band energies (7 atoms, 45 k-points, bands at 5 k-points): 14 s on 16 vCPUs (Intel Xeon).", "HSE06 single point (7 atoms, 16 k-points): 6 s on 16 vCPUs (AMD EPYC).", "HSE06+SOC single point (7 atoms, 16 k-points): 28 s on 16 vCPUs (Intel Xeon).", "Together these used 13 vCPU-minutes."]}}